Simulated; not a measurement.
{"reaction": "SEt → S + Et", "what": "Loss of Et from ethylsulfur as a radical, in the gas", "ligands": {"Et": "ethyl"}, "about": "Each species is calculated as one uncharged molecule in vacuum, in its lowest form found, whatever its form in a real solid, liquid or vapour. Molecules are chosen to fill series, and some have never been made.", "series": ["Loss of Et from MEt as a radical, in the gas", "Loss of X from SX as a radical, in the gas"], "method": {"program": "The DFT code, in Gaussian basis sets, with all electrons and scalar relativity (X2C).", "structures": "Shapes, conformers and spins were searched with the learned potential OrbMol-v2. The lowest few of each spin were then relaxed in PBE0-D3(BJ), which also gave the harmonic vibrations. That used x2c-TZVPPall on C and H, and the energies' basis on other atoms.", "energies": "Single points on those structures, each with a search for lower electronic states, in x2c-TZVPPall (quadruple zeta from K on) with added diffuse functions, and with no counterpoise correction. Open shells are unrestricted, and so is a singlet where that lowers it. Each species has the spin that is lowest in ωB97M-V, which is the main method. ωB97M(2) is a double hybrid.", "CCSD(T)": "On restricted Hartree–Fock orbitals, in x2c-TZVPPall, plus MP2's change on going to x2c-QZVPPall with added diffuse functions. Hf to Hg instead have cc-pwCVTZ-PP and cc-pwCVQZ-PP, with core potentials. The valence is correlated, with any shells just under it, and the rest is frozen. It isn't extrapolated to a complete basis.", "thermal_terms": "An ideal gas at 1 bar, of rigid rotors with PBE0-D3(BJ)'s unscaled harmonic vibrations. The entropy of modes under about 100 cm⁻¹ is damped by Grimme's formula. Only one conformer counts, so entropies and free energies of floppy molecules are rough. All the methods share these terms, and the spin–orbit shift.", "charges_and_bond_orders": "Intrinsic charges and spin populations come from the DFT code's own form of intrinsic atomic orbitals, and bond orders are Wiberg–Mayer indices in similar orbitals.", "spin_orbit_coupling": "Only degenerate radicals' first-order lowering is counted, from their PBE0 orbitals, or for a free atom from the DFT code's built-in PBE atom."}, "check_against_measurements": "This reaction counts as unchecked, as the check had too few cases like it. On 36 measured main-group bond enthalpies (nearly all to H, halogens or alkyls, and none of them to Ga or In), ωB97M-V is off by a mean of 10 kJ/mol (3.1%), and passes the marks that were set beforehand.", "check_of_the_search": "Of 139 random reactions that were searched again, with 2.5 times the effort and other random starts, 0 of 263 species and 2 of 32 saddles came out over 4 kJ/mol lower. The largest fall in a barrier was 41 kJ/mol (13%). The reaction enthalpies moved by a mean of 0.1 kJ/mol (0.04%). That leaves out 1 whose repeat hadn't ended.", "products_less_reactants": {"enthalpy_at_298_K_kJ_per_mol": {"ωB97M-V": 306.9, "PBE0-D3(BJ)": 304.1, "r²SCAN-D4": 293.7, "ωB97M(2)": 302.2, "CCSD(T)": 291.9}, "agreement": "The 5 values agree on its sign. They span 15 kJ/mol, or 5% of ωB97M-V's.", "its_parts_kJ_per_mol": {"ωB97M-V electronic energy": 317.6, "spin–orbit shift": -2.5, "PBE0-D3(BJ) zero-point energy": -14.0, "heating to 298 K": 5.8}, "PBE0-D3(BJ)_entropy_at_298_K_J_per_mol_K": 140, "ωB97M-V_Gibbs_energy_at_1_bar_kJ_per_mol": {"298 K": 265, "500 K": 237, "700 K": 208}, "D3(BJ)_dispersion's_part_of_PBE0's_value_kJ_per_mol": 5.4}, "the_broken_bond_in_PBE0-D3(BJ)": {"ligand": "Et", "distances_Å": {"S–C": 1.788}, "bond_order": 1.07, "relaxed_force_constant_N_per_m": 298, "ligand's_intrinsic_charge_e": 0.0, "ligand's_Bader_charge_e": 0.05, "electronic_energy_to_part_the_unrelaxed_fragments_kJ_per_mol": 347, "their_relaxation_afterwards_kJ_per_mol": {"the rest": 0, "the ligand": -32}}, "ceilings_on_the_rate": {"method": "A rough ceiling, as no path was searched: the equilibrium constant, times the rate at which the two products would rejoin if every collision of hard spheres 5 Å across did so, and at most kT/h. A barrier to rejoining, a change of spin or the need to line up makes the real rate lower, perhaps by powers of ten. It's the forward rate alone, in the high-pressure limit, so a small molecule at a reactor's pressure can be far slower, and a surface far faster. The rates aren't checked against measurements, and an error of 10 kJ/mol changes one 8-fold at 300 °C. The methods share their entropies, whose error can be tenfold too, and isn't in the spread.", "200 °C": {"log10_of_the_rate_per_s": {"ωB97M-V": -16.6, "PBE0-D3(BJ)": -16.3, "r²SCAN-D4": -15.1, "ωB97M(2)": -16.1, "CCSD(T)": -14.9}, "spread_across_methods_in_powers_of_ten": 1.7, "in_ωB97M-V": {"set_by": "the products' parting", "ΔH_kJ_per_mol": 309, "log10_of_the_prefactor_of_exp(−ΔH/RT)_per_s": 17.5}}, "300 °C": {"log10_of_the_rate_per_s": {"ωB97M-V": -10.7, "PBE0-D3(BJ)": -10.4, "r²SCAN-D4": -9.5, "ωB97M(2)": -10.2, "CCSD(T)": -9.3}, "spread_across_methods_in_powers_of_ten": 1.4, "in_ωB97M-V": {"set_by": "the products' parting", "ΔH_kJ_per_mol": 309, "log10_of_the_prefactor_of_exp(−ΔH/RT)_per_s": 17.5}}, "400 °C": {"log10_of_the_rate_per_s": {"ωB97M-V": -6.5, "PBE0-D3(BJ)": -6.3, "r²SCAN-D4": -5.5, "ωB97M(2)": -6.2, "CCSD(T)": -5.4}, "spread_across_methods_in_powers_of_ten": 1.2, "in_ωB97M-V": {"set_by": "the products' parting", "ΔH_kJ_per_mol": 310, "log10_of_the_prefactor_of_exp(−ΔH/RT)_per_s": 17.5}}}, "species": [{"species": "SEt", "name": "ethylsulfur", "formula": "C2H5S", "spin": "doublet", "⟨S²⟩_in_ωB97M-V": 0.753, "starts_relaxed": {"by the learned potential": 16, "by DFT, until clearly higher": 3}, "in_PBE0-D3(BJ)": {"bonds_to_the_centre": [{"ligand": "Et", "count": 1, "distances_Å": {"S–C": 1.788}, "bond_order": 1.07, "relaxed_force_constant_N_per_m": 298, "ligand's_intrinsic_charge_e": 0.0}], "centre's_charge_e": {"intrinsic": 0.0, "Bader": -0.04}, "centre's_intrinsic_spin_population": 0.97, "dipole_moment_D": 1.82, "highest_filled_level_eV": -6.6, "orbital_gap_eV": 2.87, "zero_point_energy_kJ_per_mol": 169.8, "entropy_at_298_K_J_per_mol_K": 283, "strongest_harmonic_infrared_bands_[cm⁻¹,km/mol]": [[1275, 13], [1420, 10], [3049, 24], [3123, 16], [3141, 15]], "atoms_Å": "S 0.000 0.000 0.000; C -0.176 -1.625 -2.270; C -0.174 -0.196 -1.769; H -0.998 -2.190 -1.830; H 0.754 -2.131 -2.008; H -0.286 -1.652 -3.358; H -1.093 0.333 -2.045; H 0.634 0.391 -2.220"}}, {"species": "S", "name": "sulfur atom", "formula": "S", "spin": "triplet", "⟨S²⟩_in_ωB97M-V": 2.003, "spins_tried": ["singlet", "triplet"], "electronic_energies_of_other_low_spins_over_this_one_kJ_per_mol": {"broken-symmetry singlet (a mixture of spins, with ⟨S²⟩ = 1.01 in ωB97M-V)": {"ωB97M-V": 44.8, "PBE0-D3(BJ)": 38.7, "r²SCAN-D4": 33.2, "ωB97M(2)": 51.6}}, "in_PBE0-D3(BJ)": {"centre's_intrinsic_spin_population": 2.0, "dipole_moment_D": 0.0, "highest_filled_level_eV": -7.4, "orbital_gap_eV": 3.05, "zero_point_energy_kJ_per_mol": 0.0, "entropy_at_298_K_J_per_mol_K": 168, "atoms_Å": "S 0.000 0.000 0.000"}}, {"species": "Et", "name": "ethyl radical", "formula": "C2H5", "smiles": "[CH2]C", "spin": "doublet", "⟨S²⟩_in_ωB97M-V": 0.753}], "run_times": ["search over shapes, conformers and spins, with the learned potential OrbMol-v2, 2 runs (7 to 8 atoms): 13 to 14 s each on 4 vCPUs (AMD EPYC, Intel Xeon).", "PBE0-D3(BJ) relaxations and vibrations, in the DFT code, 3 runs (1 to 8 atoms): 16 to 95 s each on 4 vCPUs (AMD EPYC).", "single points in four functionals, with PBE0's charges and bond orders, in the DFT code, 4 runs (1 to 8 atoms): 11 to 69 s each on 4 vCPUs (AMD EPYC).", "CCSD(T) in a triple-zeta basis, and MP2 in a quadruple-zeta one, in the DFT code (8 atoms): 48 s on 8 vCPUs (AMD EPYC).", "CCSD(T) in a triple-zeta basis, and MP2 in a quadruple-zeta one, in the DFT code, 2 runs (1 to 7 atoms): 6 to 9 s each on 4 vCPUs (AMD EPYC).", "PBE0-D3(BJ) single points of the two unrelaxed fragments, in the DFT code (1 atoms): 5 s on 4 vCPUs (AMD EPYC)."]}